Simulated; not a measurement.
{"formula": "RbNbS6", "space_group": "Cc", "property": "spin–orbit splittings at the band edges", "method": {"name": "r²SCAN with spin–orbit coupling", "program": "dft", "known_error": "In our tests on 11 semiconductors with no atom heavier than tellurium, r²SCAN's split-off energies were typically 5% under the measured ones (in Carrier and Wei, arXiv:cond-mat/0403409), while its gaps are usually too narrow, and its spin splittings have had only one test against measurement (Sakano et al., arXiv:1205.3005)."}, "notes": ["The bands, and so the gap, were made self-consistent with spin–orbit coupling, with no atom moved.", "Coordinates of k are in the reciprocal axes of the conventional cell.", "The remaining notes are on the crystal's structure and ground state.", "The gap in r²SCAN+rVV10 is typically 20 to 30% too narrow, by our tests."], "structure": {"cell": {"a": 8.081, "b": 13.793, "c": 7.207, "beta": 90.47}, "sites": [["Rb", "4a", 0, 0.1675, 0], ["Nb", "4a", 0.0082, 0.4847, 0.7182], ["S", "4a", 0.0947, 0.3149, 0.6257], ["S", "4a", 0.1942, 0.3731, 0.1703], ["S", "4a", 0.2086, 0.0309, 0.3122], ["S", "4a", 0.2426, 0.4754, 0.9698], ["S", "4a", 0.3694, 0.1021, 0.4864], ["S", "4a", 0.4143, 0.1252, 0.9582]], "relaxed_in": "r²SCAN+rVV10", "starting_structure": "a guess, made by putting other elements into another crystal's structure, and relaxing or resizing it with learned potentials"}, "values": {"r²SCAN_gap_without_the_coupling_eV": 1.99, "r²SCAN_gap_with_the_coupling_eV": 1.97, "valence_top_at": "near k = (0.46, 0.04, −0.12)", "conduction_bottom_at": "near k = (0.12, 0.04, −0.21)", "valence_spin_splitting_meV": 7, "conduction_spin_splitting_meV": 15}, "ground_state": {"method": "r²SCAN+rVV10", "program": "dft", "energy_above_hull_meV_per_atom": 0, "magnetic_order": "none"}, "notes_on_the_results": {"notes": ["Without the coupling, neither edge is a threefold level that lies clear of the other bands, so no split-off energy is given.", "Spins at the valence edge: the band's two branches lie 7.2 meV apart. The edge is a valley away from the k-points at which time reversal makes them meet, so it has no linear coefficient.", "Spins at the conduction edge: the band's two branches lie 15 meV apart, with their spins along [0 1 0]. The edge is a valley away from the k-points at which time reversal makes them meet, so it has no linear coefficient. Of such points the band comes nearest to the edge at Γ, 39 meV higher, near which its branches part by 2αk, with α of 0.13 eV Å roughly along [2 0 −3] and next to nothing across it."]}, "run_times": {"this_property": ["r²SCAN single point (16 atoms, 36 k-points): 19 s on 4 vCPUs (Intel Xeon).", "r²SCAN single point (16 atoms, 90 k-points): 18 s on 16 vCPUs (Intel Xeon).", "r²SCAN single point with band energies, 3 runs (16 atoms, 36 k-points): from 18 s (bands at 45 k-points) to 23 s (bands at 58 k-points) on 16 vCPUs (Intel Xeon), summing to 62 s.", "r²SCAN+SOC single point with band energies (16 atoms, 36 k-points, with a search for the band edges over many further k-points): 88 s on 16 vCPUs (AMD EPYC).", "Together these used 46 vCPU-minutes."]}}